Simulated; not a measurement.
{"material": "amorphous Zr₄₄Hf₃₇Ta₁₉ oxide", "family": "amorphous high-κ oxides", "design": {"base": "Zr", "second": "Ta", "second_percent": 19, "third": "Hf", "third_percent": 37, "fourth": null, "fourth_percent": 0, "nitrogen": 0}, "nominal_atomic_percent": {"Hf": 11.95, "O": 67.69, "Ta": 6.14, "Zr": 14.22}, "method": "One cell of this glass, which learned potentials quenched from the melt and DFT then relaxed. One cell's values scatter about the glass's. Springs kept the hot anions from pairing. So fast a quench leaves more disorder than a real glass has, and the composition may really crystallise or unmix. VASP then calculated the cells in r²SCAN+rVV10 at one k-point, without spin. A cell counts as relaxed if no force is over 0.15 eV/Å. A learned potential proposes how the ions follow a strain or a field, and directions in which it slides are pinned. That can leave one cell's modulus a fifth too high. The moduli are Voigt's averages, an upper bound. Neighbours are counted within 1.32 times the cation's usual distance to its three nearest anions, and their means are over the cations. The mean bond length averages each kind of bond's median. The formation energy is from the elements' crystals and molecules, whose runs had their own cutoff and k-meshes, with no correction. The electrons' responses are plain r²SCAN's. The spectrum is of independent electrons on a finer mesh, with the empty bands raised by HSE06's shift. Tauc's line is fitted where α is 30,000 to 200,000 per cm, and no gap is given where it ends well below the cells' lowest transitions. The index is at 633 nm, from ε∞ in a finite field, with that spectrum's dispersion.", "check_against_measurements": {"summary": "Against measurements on dense films and bulk glasses of oxides and oxynitrides, this method's mean error, and its root-mean-square error in a change, were: density 1% low and 5% (45 cases); Young's modulus 18% low and 21% (29 cases); index 1% high and 3% (34 cases); dielectric constant κ 3% low and 37% (76 cases); Tauc gap 13% low and 23% (31 cases, and 1 with no value). Over amorphous materials of all sorts, they were 1% high and 2% for 50 bond lengths, and 1% high and 13% for 53 coordination numbers. No formation energy or thermal conductivity was compared.", "properties": {"density": {"bar": "met", "least_change_taken_as_resolved": "12%"}, "Young's modulus": {"bar": "missed, with an error in a change of 21% (23% among films), against a bar of 11% and 64% for predicting no change", "least_change_taken_as_resolved": "26%"}, "refractive index": {"bar": "missed, with an error in a change of 4.1% among films, against a bar of 3.5% and 19% for predicting no change", "least_change_taken_as_resolved": "7%"}, "dielectric constant κ": {"bar": "missed, with an error in a change of 37% (45% among films), against a bar of 15% and 90% for predicting no change", "least_change_taken_as_resolved": "57%"}, "Tauc gap": {"bar": "missed, with an error in a change of 23%, against a bar of 9% and 39% for predicting no change", "least_change_taken_as_resolved": "26%"}, "mean bond length": {"bar": "missed, with an error in a change of 2.7% among films, against a bar of 2% and 22% for predicting no change", "least_change_taken_as_resolved": "4%"}, "mean coordination number": {"bar": "missed, with an error in a change of 13% (15% among films), against a bar of 10% and 69% for predicting no change", "least_change_taken_as_resolved": "17%"}}}, "known_limit": "In the comparison with measurements, five of nine films with much La or Zr had a calculated κ of 1.6 to 1.8 times the measured one, though two of LaLuO₃ had a third too little. So a rise in κ that comes from adding either may not be real.", "atoms_in_the_cell": {"Hf": 12, "O": 67, "Ta": 6, "Zr": 14}, "density_g_per_cm3": 7.429, "youngs_modulus_gpa": 138.11, "mean_coordination": 6.406, "mean_bond_length_angstrom": 2.107, "formation_energy_ev_per_atom": -3.563, "static_dielectric_constant": 22.292, "refractive_index": 2.143, "tauc_gap_ev": 5.015, "bulk_modulus_gpa": 121.704, "shear_modulus_gpa": 52.679, "electronic_dielectric_constant": 4.437, "hse06_gap_between_levels_at_gamma_ev": 4.906, "failures": [], "structure_from_the_learned_potential": {"cubic_cell_side_angstrom": 10.79, "positions_angstrom": {"Hf": [[9.652, 5.013, 0.172], [10.308, 4.603, 5.452], [5.952, 9.87, 6.435], [3.674, 7.199, 7.432], [5.267, 10.745, 2.763], [0.209, 1.501, 5.697], [7.874, 6.782, 5.665], [1.86, 1.151, 2.933], [5.475, 8.3, 0.782], [5.238, 4.253, 5.189], [3.413, 1.644, 5.563], [4.634, 4.87, 10.13]], "O": [[5.77, 4.563, 1.138], [2.696, 8.498, 6.185], [7.486, 8.986, 7.504], [1.965, 7.6, 8.645], [0.381, 3.31, 6.722], [8.744, 6.256, 1.512], [5.112, 8.428, 7.909], [8.982, 10.437, 9.016], [0.565, 4.47, 1.175], [9.168, 5.483, 6.888], [3.814, 1.26, 3.524], [4.146, 10.774, 6.506], [2.434, 3.21, 2.209], [8.394, 7.955, 4.033], [8.339, 1.184, 3.111], [2.967, 6.985, 3.509], [4.289, 9.103, 3.836], [9.509, 9.099, 1.934], [9.406, 7.997, 6.448], [1.028, 5.797, 6.743], [5.39, 2.168, 5.374], [2.895, 5.662, 0.528], [5.859, 1.548, 1.805], [7.223, 8.737, 10.576], [1.621, 2.434, 4.562], [1.66, 3.545, 9.257], [1.632, 0.002, 4.869], [0.557, 5.363, 3.851], [5.572, 6.771, 10.155], [3.552, 5.434, 8.451], [7.092, 3.761, 6.216], [3.005, 10.321, 9.163], [1.854, 9.944, 2.398], [6.556, 10.733, 4.471], [6.131, 8.166, 5.345], [5.615, 6.988, 2.337], [0.265, 9.361, 7.55], [6.358, 5.898, 4.414], [8.853, 5.56, 4.237], [0.664, 8.877, 10.659], [6.57, 3.507, 3.601], [5.957, 3.981, 8.873], [0.091, 1.79, 2.107], [4.453, 10.012, 1.061], [8.452, 3.776, 1.63], [3.564, 3.551, 6.294], [0.657, 1.02, 9.976], [0.882, 6.942, 1.654], [9.506, 10.605, 5.211], [6.774, 6.178, 7.343], [8.849, 0.69, 0.304], [4.104, 4.527, 3.492], [9.215, 7.834, 9.201], [9.955, 2.956, 10.601], [7.48, 0.518, 6.705], [3.273, 8.136, 0.192], [1.96, 1.332, 7.026], [8.172, 5.46, 9.534], [3.817, 3.213, 0.073], [8.61, 2.831, 8.476], [10.134, 0.953, 7.438], [2.555, 1.148, 0.992], [6.709, 9.423, 2.205], [4.274, 6.184, 5.743], [0.223, 6.069, 9.74], [0.309, 8.118, 4.267], [9.433, 2.735, 5.007]], "Ta": [[9.113, 2.015, 1.635], [9.75, 1.426, 9.293], [4.815, 7.255, 4.112], [1.7, 7.079, 10.682], [7.565, 4.324, 8.024], [9.177, 9.927, 7.025]], "Zr": [[2.055, 4.166, 7.502], [10.053, 6.995, 3.062], [1.527, 2.816, 0.26], [2.228, 10.152, 7.438], [9.289, 9.231, 10.697], [7.426, 1.892, 5.072], [2.418, 10.088, 0.235], [2.069, 8.867, 4.12], [4.605, 3.043, 1.972], [8.297, 9.793, 3.388], [7.125, 7.449, 8.927], [7.108, 5.173, 2.551], [2.105, 5.221, 2.551], [0.003, 7.221, 7.869]]}}, "structure_relaxed_by_dft": {"cubic_cell_side_angstrom": 10.762, "positions_angstrom": {"Hf": [[9.605, 4.995, 0.184], [10.24, 4.634, 5.465], [5.944, 9.851, 6.41], [3.715, 7.181, 7.437], [5.246, 10.715, 2.749], [0.201, 1.537, 5.687], [7.819, 6.875, 5.715], [1.848, 1.181, 2.919], [5.452, 8.284, 0.77], [5.243, 4.254, 5.206], [3.417, 1.652, 5.536], [4.626, 4.833, 10.105]], "O": [[5.763, 4.555, 1.129], [2.702, 8.474, 6.208], [7.546, 8.764, 7.253], [2.001, 7.519, 8.657], [0.338, 3.311, 6.721], [8.708, 6.257, 1.518], [5.159, 8.443, 7.926], [8.926, 10.371, 8.936], [0.539, 4.437, 1.181], [9.093, 5.49, 6.923], [3.816, 1.276, 3.498], [4.135, 10.742, 6.465], [2.44, 3.206, 2.219], [8.331, 7.996, 4.065], [8.315, 1.195, 3.111], [2.909, 6.965, 3.534], [4.261, 9.063, 3.767], [9.477, 9.027, 1.908], [9.557, 7.937, 6.366], [1.015, 5.762, 6.711], [5.388, 2.151, 5.347], [2.882, 5.611, 0.537], [5.876, 1.55, 1.791], [7.186, 8.719, 10.513], [1.623, 2.469, 4.551], [1.618, 3.592, 9.242], [1.653, 0.048, 4.882], [0.532, 5.363, 3.865], [5.532, 6.746, 10.127], [3.573, 5.389, 8.409], [7.079, 3.727, 6.198], [3.031, 10.263, 9.152], [1.862, 9.94, 2.401], [6.536, 10.684, 4.452], [6.021, 8.139, 5.321], [5.611, 6.958, 2.32], [0.311, 9.332, 7.576], [6.356, 5.897, 4.441], [8.816, 5.617, 4.274], [0.663, 8.841, 10.626], [6.537, 3.504, 3.596], [5.942, 3.912, 8.87], [0.068, 1.786, 2.1], [4.454, 10.018, 1.027], [8.423, 3.789, 1.657], [3.577, 3.551, 6.265], [0.652, 1.033, 9.917], [0.861, 6.898, 1.664], [9.509, 10.587, 5.178], [6.672, 6.125, 7.332], [8.831, 0.652, 0.282], [4.114, 4.579, 3.492], [9.175, 7.808, 9.14], [9.87, 2.934, 10.584], [7.464, 0.464, 6.705], [3.274, 8.096, 0.255], [1.982, 1.397, 7.027], [8.123, 5.444, 9.527], [3.807, 3.182, 0.074], [8.608, 2.816, 8.429], [10.131, 0.92, 7.41], [2.538, 1.151, 0.984], [6.693, 9.401, 2.17], [4.247, 6.159, 5.743], [0.196, 6.059, 9.748], [0.299, 8.18, 4.203], [9.396, 2.752, 4.994]], "Ta": [[9.064, 2.019, 1.605], [9.704, 1.395, 9.254], [4.779, 7.194, 4.088], [1.696, 7.038, 10.677], [7.537, 4.305, 8.006], [9.222, 9.844, 6.963]], "Zr": [[2.051, 4.126, 7.467], [10.008, 6.999, 3.075], [1.53, 2.825, 0.255], [2.246, 10.174, 7.431], [9.267, 9.191, 10.641], [7.413, 1.881, 5.055], [2.424, 10.054, 0.259], [2.084, 8.876, 4.132], [4.613, 3.043, 1.984], [8.288, 9.795, 3.337], [7.09, 7.411, 8.9], [7.087, 5.189, 2.566], [2.081, 5.211, 2.573], [0.044, 7.179, 7.865]]}}, "run_times": ["melt and quench on the learned potential PET-MAD-S 1.6 (with VASP's single points, to correct its pressure), 6 runs (99 to 102 atoms): 3,062 to 4,533 s each on 4 vCPUs (Intel Xeon).", "r²SCAN+rVV10 relaxation in VASP, 6 runs (99 to 102 atoms): 318 to 616 s each on 16 vCPUs (AMD EPYC, Intel Xeon).", "r²SCAN response to a field in VASP, 4 runs (99 atoms): 962 to 2,833 s each on 16 vCPUs (AMD EPYC, Intel Xeon).", "r²SCAN+rVV10 force constants in VASP, 4 runs (99 atoms): 455 to 946 s each on 16 vCPUs (AMD EPYC, Intel Xeon).", "r²SCAN+rVV10 elastic constants in VASP, 6 runs (99 to 102 atoms): 996 to 1,662 s each on 16 vCPUs (AMD EPYC, Intel Xeon).", "HSE06 levels in VASP, 4 runs (99 atoms): 162 to 428 s each on 16 vCPUs (AMD EPYC, Intel Xeon).", "r²SCAN optical spectrum in VASP, 4 runs (99 atoms): 475 to 1,246 s each on 16 vCPUs (AMD EPYC, Intel Xeon)."]}